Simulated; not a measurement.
{"formula": "MgIn2Se4", "space_group": "P-42m", "property": "band gap under pressure", "method": {"name": "r²SCAN+rVV10, from cells of slightly less and more volume with the shape and atoms relaxed, at 0 K", "program": "dft", "known_error": "In our tests of r²SCAN on nine mostly stiff crystals without moments, the gap's dE/d ln V was on average 1.0 eV from the measured one and its dE/dP 7 meV per GPa, though a soft crystal's error per GPa can be many times that."}, "notes": ["The remaining notes are on the crystal's structure and ground state.", "The gap in r²SCAN+rVV10 is typically 20 to 30% too narrow, by our tests."], "caution": "The crystal's structure or ground state is in some doubt; see the notes after the results.", "structure": {"cell": {"a": 5.782, "c": 5.879}, "sites": [["Mg", "1a", 0, 0, 0], ["In", "2f", 0.5, 0, 0.5], ["Se", "4n", 0.2686, 0.2686, 0.2279]], "relaxed_in": "r²SCAN+rVV10", "starting_structure": "a calculated one from the Alexandria database"}, "values": {"gap_slope_with_pressure_meV_per_GPa": 48.7, "gap_slope_with_log_volume_eV": -1.78, "least_direct_gap_slope_with_log_volume_eV": -1.78, "hydrostatic_bulk_modulus_GPa": 36.6}, "ground_state": {"method": "r²SCAN+rVV10", "program": "dft", "energy_above_hull_meV_per_atom": 13, "band_gap_eV": 1.59, "magnetic_order": "none"}, "notes_on_the_results": {"notes": ["With 2% less and more volume (steps of 0.02 in ln V), and the shape and atoms relaxed, the pressure changes by +0.76 and −0.70 GPa, which is a bulk modulus of 36.6 GPa. Each 1% of volume changes a by 0.27% and c by 0.47%.", "The r²SCAN+rVV10 gap changes by +34 meV when squeezed and by −37 meV when stretched, so dE/d ln V is −1.78 eV and dE/dP is 48.7 meV per GPa.", "The gap stays direct, so the least direct gap has nearly the same slope.", "The remaining notes are on the crystal's structure and ground state.", "The crystal lies 13 meV per atom above another structure of this formula, one from the Materials Project in space group P-1."]}, "run_times": {"this_property": ["r²SCAN+rVV10 relaxation in a fixed cell, 5 runs (7 atoms, 200 k-points): from 4 s (1 step) to 14 s (4 steps) on 16 vCPUs, summing to 44 s.", "r²SCAN+rVV10 single point with band energies, 3 runs (7 atoms, 48 k-points, bands at 52 k-points): 17 s each on 4 vCPUs (Intel Xeon), summing to 51 s.", "Together these used 15 vCPU-minutes."]}}